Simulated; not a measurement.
{"formula": "CoIn2O4", "space_group": "Fd-3m", "property": "refractive index and optical absorption", "method": {"name": "r²SCAN+U by independent particles, moved to HSE06's gap, without excitons, local fields, phonons or spin–orbit coupling", "program": "dft", "known_error": "We have no test on magnets, and in our tests on 54 other crystals with direct gaps over 1.2 eV, it missed the refractive index measured below the gap by 3% on average."}, "notes": ["In a magnet one shift for all transitions is crude, and those within an ion's own shell, which colour many such crystals, are missing. Its magnetic order, with its orbitals, has less symmetry than the given structure, and so adds to any difference between polarisations. Domains, or warmth, would average that part out.", "Spin–orbit coupling, which is left out, may change the gap and this spectrum.", "The onsets share the error of HSE06's gap. In our tests on 44 magnetic insulators of 3d metals, HSE06 missed the measured gap, mostly an edge of absorption, by 0.7 eV on average, and was usually too wide.", "The remaining notes are on the crystal's structure and ground state.", "In our tests on oxides, the gap in r²SCAN with a U missed measured ones by 0.5 eV on average, and was about as often too wide as too narrow.", "r²SCAN+U can choose the wrong magnetic order, or give one to a crystal that really has none."], "caution": "Some of these results are doubtful; see the notes after them.", "structure": {"origin_choice": 2, "cell": {"a": 8.949}, "sites": [["Co", "8a", 0.125, 0.125, 0.125], ["In", "16d", 0.5, 0.5, 0.5], ["O", "32e", 0.2566, 0.2566, 0.2566]], "relaxed_in": "r²SCAN+U (U = 2.3 eV on Co)", "starting_structure": "a calculated one from the Open Quantum Materials Database"}, "values": {"refractive_index_at_long_wavelengths": 1.98, "electronic_permittivity": 3.9, "refractive_index_at_589_nm": 2.03, "abbe_number": null, "onset_of_direct_absorption_at_1_per_μm_eV": 3.26, "onset_above_band_gap_eV": 0.83, "onset_of_direct_absorption_at_10_per_μm_eV": 4.3, "direct_absorption_at_589_nm_per_μm": 0, "efficiency_of_an_ideal_solar_cell_0.5_μm_thick_by_direct_absorption_percent": 1.8}, "ground_state": {"method": "r²SCAN+U", "program": "dft", "energy_above_hull_meV_per_atom": 30, "magnetic_order": "antiferromagnetic"}, "notes_on_the_results": {"notes": ["Every transition is moved up by 0.82 eV, which makes the least direct gap 2.44 eV, as in HSE06. That is also its band gap, to within 0.02 eV.", "The transition across r²SCAN+U's least direct gap is forbidden or nearly so: its Kane energy 2|p|²/m is under 0.01 eV. The first transition at that point whose mean Kane energy is 1 eV or more lies 0.77 eV higher.", "Direct absorption that is under 1 per μm, but can still matter in a thick piece, begins at the least direct gap of 2.44 eV.", "Some polarisation reaches 1 per μm at 3.23 eV, and at 3.58 eV all of them do, a spread of 0.35 eV.", "Up to 9 eV, the mean ε₂, smoothed by 0.1 eV, has peaks of 2.0 at 5.1 eV and 3.2 at 7.4 eV.", "The mean index rises by 0.0463 from 656 to 486 nm, for an Abbe number of 22.3, which doesn't count, since the crystal absorbs at or near those wavelengths.", "Sunlight (AM1.5G) offers 7.1 mA/cm² above the band gap of 2.43 eV, of which a film 500 nm thick on a mirror, with no reflection at its front, absorbs 0.9. With only the radiative loss of a perfect absorber with that gap, a film's efficiency would be 1.8%.", "The order of its spins splits polarisations that the given structure makes alike, so the spread of the onsets is unsure, and the birefringence may owe something to that order."]}, "run_times": {"this_property": ["HSE06 single point with band energies (28 atoms, 25 k-points, bands at 4 k-points, spin-polarised): 66 s on 16 vCPUs (AMD EPYC).", "r²SCAN+U single point with independent-particle optics (28 atoms, 108 k-points, 234 bands, k·p interpolation between the k-points, spin-polarised): 64 s on 16 vCPUs (AMD EPYC).", "r²SCAN+U single point with independent-particle optics (28 atoms, 108 k-points, 1 k-point for the optics, 59 empty bands, spin-polarised): 28 s on 16 vCPUs (AMD EPYC).", "Together these used 42 vCPU-minutes."]}}